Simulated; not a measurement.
{"formula": "Mn3CoRh2As3", "space_group": "Amm2", "property": "magnetic moments under pressure", "method": {"name": "r²SCAN, from cells of slightly less and more volume with the shape and atoms relaxed, at 0 K", "program": "dft", "known_error": "In our tests of r²SCAN on three strongly magnetic metals, the net moment's fall with pressure was within 12% of the measured one in two of them, but three times too small in YFe₂, and in 29 crystals whose d ln m/d ln V was 1 or more, another meta-GGA found no magnetic order in half, and typically differed by a factor of two in the rest."}, "notes": ["r²SCAN can give V, Cr or Mn moments that are too large, or that the real metal lacks, and may then make it far too soft. In one test, on ten metals in which a third or more of the atoms were of those elements and had at least 1 μB, three bulk moduli were 24 to 43% below the measured ones, and the rest within 18%.", "The remaining notes are on the crystal's structure and ground state.", "r²SCAN puts the magnetic metals Cr, Fe and Co too low in energy beside many of their compounds, so one that has been made can seem unstable, most of all where that element is among its competing phases.", "r²SCAN can give a metal moments that are too large, or that the real one lacks, and can choose the wrong order.", "r²SCAN's large moments on Mn made several metals' volumes over 5% too large in our tests."], "structure": {"cell": {"a": 3.68, "b": 11.144, "c": 6.345}, "sites": [["Mn", "2a", 0, 0, 0], ["Mn", "4d", 0, 0.2072, 0.3947], ["Co", "2b", 0.5, 0, 0.3356], ["Rh", "4e", 0.5, 0.1292, 0.7241], ["As", "2a", 0, 0, 0.572], ["As", "4e", 0.5, 0.1621, 0.1051]], "relaxed_in": "r²SCAN", "starting_structure": "a calculated one from the Materials Project"}, "values": {"log_moment_slope_with_log_volume": 1.07, "hydrostatic_bulk_modulus_GPa": 123}, "ground_state": {"method": "r²SCAN", "program": "dft", "energy_above_hull_meV_per_atom": 15, "magnetic_order": "ferrimagnetic"}, "notes_on_the_results": {"notes": ["With 2% less and more volume (steps of 0.02 in ln V), and the shape and atoms relaxed, in the same magnetic order, the pressure changes by +2.57 and −2.36 GPa, which is a bulk modulus of 123 GPa. Each 1% of volume changes a by 0.40%, b by 0.23% and c by 0.36%.", "The integral of the spin density's size, which is 1.55 μB per atom, changes by −2.16% when squeezed and by +2.10% when stretched, so d ln m/d ln V is 1.07. The net moment changes by −0.077 and +0.050 μB per formula unit."]}, "run_times": {"this_property": ["r²SCAN relaxation in a fixed cell, 8 runs (9 atoms, 720 k-points, spin-polarised): from 26 s (3 steps) to 76 s (4 steps) on 16 vCPUs, summing to 5.5 min."]}}